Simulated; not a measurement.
{"formula": "Na2MgSiO4", "space_group": "Pc", "property": "phonon spectrum", "method": {"name": "harmonic phonons by finite displacements in r²SCAN", "program": "The DFT code for the forces and phonopy 4.13 for the interpolation, with our own scripts for the force constants and sums", "known_error": "In our tests of r²SCAN on insulators without moments, the highest optical frequency at Γ, without any longitudinal shift, was typically 1.3% from the measured one (91 crystals) and the entropy at 298 K 1.2% (62), with nine in ten within about 6 and 4%, but one soft polar mode was 30% too low."}, "notes": ["The force constants are from frozen waves at 12 distinct wavevectors, on a superlattice that is at least 10 Å across.", "The LO–TO splitting is from Born charges and ε∞ found by perturbation theory with r²SCAN.", "The optical frequencies at Γ are without the shift of the longitudinal modes.", "The sums over the modes are given whether or not the crystal survives to each temperature, and leave out anharmonicity and thermal expansion.", "An instability between the calculated wavevectors could be missed, as could a weak one to a uniform strain.", "The Debye temperature is that of a Debye spectrum with the same mean frequency, and can lie far from the usual one, which rests on the sound waves.", "The dispersion's lines are in the reciprocal axes of the conventional cell, and run from Γ up to the wave that doubles the primitive cell. A point with * is interpolated, which is least sure for the lowest branches, and can make a real mode imaginary. At ζ = 0 the longitudinal modes have their shift for that direction.", "Wavevectors q are in the reciprocal axes of the conventional cell.", "The remaining notes are on the crystal's structure and ground state.", "The gap in r²SCAN is typically 20 to 30% too narrow, by our tests."], "values": {"has_imaginary_modes": false, "highest_frequency_cm-1": 996, "optical_frequencies_at_gamma_cm-1": [117, 127, 132, 158, 175, 186, 189, 190, 194, 211, 213, 224, 224, 231, 245, 247, 254, 284, 290, 309, 332, 351, 351, 384, 388, 394, 403, 424, 447, 474, 486, 547, 553, 557, 563, 582, 607, 850, 861, 884, 897, 899, 903, 916, 952], "highest_longitudinal_frequency_at_gamma_cm-1": 996, "frequencies_at_zone_boundary_cm-1": {"q = (1/2, 0, 0)": [63, 81, 94, 103, 135, 135, 155, 155, 164, 172, 188, 189, 210, 224, 232, 237, 243, 253, 258, 267, 281, 286, 296, 298, 342, 365, 390, 393, 400, 404, 432, 445, 475, 482, 548, 558, 566, 584, 597, 616, 854, 864, 889, 890, 912, 916, 965, 970], "q = (0, 1/2, 0)": [76, 87, 94, 102, 121, 135, 149, 162, 174, 179, 190, 201, 205, 210, 223, 229, 247, 250, 257, 259, 278, 279, 317, 330, 349, 360, 379, 380, 401, 420, 432, 444, 473, 489, 526, 553, 571, 588, 600, 601, 855, 865, 897, 902, 907, 910, 935, 990], "q = (1/2, 0, 1/2)": [81, 81, 94, 94, 115, 115, 139, 139, 180, 180, 185, 185, 217, 217, 229, 229, 244, 244, 255, 255, 279, 279, 316, 316, 374, 374, 376, 376, 398, 398, 452, 452, 477, 477, 551, 551, 576, 576, 603, 603, 860, 860, 891, 891, 912, 912, 968, 968], "q = (1/2, 1/2, 1/2)": [85, 85, 97, 97, 136, 136, 161, 161, 167, 167, 179, 179, 211, 211, 231, 231, 245, 245, 264, 264, 281, 281, 291, 291, 348, 348, 375, 375, 415, 415, 446, 446, 500, 500, 542, 542, 587, 587, 595, 595, 861, 861, 907, 907, 913, 913, 963, 963], "q = (0, 1/2, 1/2)": [86, 86, 102, 102, 141, 141, 157, 157, 179, 179, 198, 198, 216, 216, 227, 227, 255, 255, 263, 263, 288, 288, 298, 298, 344, 344, 380, 380, 415, 415, 429, 429, 476, 476, 552, 552, 571, 571, 607, 607, 860, 860, 893, 893, 907, 907, 968, 968], "q = (1/2, 1/2, 0)": [93, 96, 113, 123, 128, 145, 153, 168, 170, 173, 184, 201, 210, 214, 218, 223, 225, 235, 262, 266, 267, 287, 301, 318, 335, 358, 364, 383, 405, 425, 446, 451, 483, 487, 509, 545, 589, 590, 596, 616, 861, 864, 909, 911, 914, 919, 953, 958], "q = (0, 0, 1/2)": [103, 103, 104, 104, 144, 144, 159, 159, 172, 172, 203, 203, 210, 210, 221, 221, 236, 236, 251, 251, 263, 263, 334, 334, 356, 356, 380, 380, 401, 401, 449, 449, 482, 482, 553, 553, 554, 554, 614, 614, 856, 856, 890, 890, 908, 908, 972, 972]}, "dispersion_cm-1": {"(ζ, 0, 0)": {"ζ = 0": [0, 0, 0, 117, 127, 131, 158, 175, 185, 190, 191, 198, 211, 218, 224, 231, 239, 246, 247, 262, 285, 290, 309, 332, 351, 362, 384, 388, 400, 403, 442, 447, 479, 486, 547, 555, 557, 569, 604, 607, 851, 861, 888, 899, 901, 916, 952, 985], "ζ = 1/4*": [70, 71, 103, 119, 125, 138, 149, 150, 164, 172, 185, 198, 208, 213, 225, 225, 242, 253, 256, 262, 280, 284, 301, 334, 349, 359, 380, 389, 401, 404, 440, 461, 476, 477, 540, 557, 560, 572, 605, 615, 857, 858, 889, 893, 906, 918, 960, 977], "ζ = 1/2": [63, 81, 94, 103, 135, 135, 155, 155, 164, 172, 188, 189, 210, 224, 232, 237, 243, 253, 258, 267, 281, 286, 296, 298, 342, 365, 390, 393, 400, 404, 432, 445, 475, 482, 548, 558, 566, 584, 597, 616, 854, 864, 889, 890, 912, 916, 965, 970]}, "(0, ζ, 0)": {"ζ = 0": [0, 0, 0, 117, 127, 132, 158, 175, 186, 189, 191, 194, 211, 213, 224, 228, 240, 245, 254, 256, 284, 297, 309, 332, 351, 354, 384, 390, 394, 420, 424, 462, 474, 510, 552, 553, 563, 563, 582, 611, 850, 861, 884, 897, 903, 916, 944, 996], "ζ = 1/4*": [50, 63, 86, 118, 128, 138, 152, 160, 172, 178, 182, 200, 204, 205, 226, 230, 239, 243, 261, 264, 283, 297, 310, 330, 349, 357, 381, 388, 397, 421, 431, 446, 474, 499, 535, 552, 566, 585, 586, 608, 854, 862, 891, 899, 904, 914, 940, 993], "ζ = 1/2": [76, 87, 94, 102, 121, 135, 149, 162, 174, 179, 190, 201, 205, 210, 223, 229, 247, 250, 257, 259, 278, 279, 317, 330, 349, 360, 379, 380, 401, 420, 432, 444, 473, 489, 526, 553, 571, 588, 600, 601, 855, 865, 897, 902, 907, 910, 935, 990]}, "(0, 0, ζ)": {"ζ = 0": [0, 0, 0, 117, 127, 131, 158, 175, 185, 189, 190, 194, 211, 213, 224, 231, 231, 247, 249, 271, 289, 290, 309, 333, 351, 352, 384, 388, 396, 403, 445, 447, 474, 486, 547, 553, 557, 563, 607, 618, 851, 861, 887, 899, 902, 916, 952, 985], "ζ = 1/4*": [52, 54, 81, 131, 133, 148, 153, 162, 172, 183, 187, 204, 204, 215, 223, 234, 237, 244, 248, 263, 270, 275, 321, 336, 353, 354, 384, 385, 396, 403, 447, 448, 476, 486, 548, 553, 555, 560, 610, 617, 853, 859, 888, 896, 903, 914, 959, 982], "ζ = 1/2": [103, 103, 104, 104, 144, 144, 159, 159, 172, 172, 203, 203, 210, 210, 221, 221, 236, 236, 251, 251, 263, 263, 334, 334, 356, 356, 380, 380, 401, 401, 449, 449, 482, 482, 553, 553, 554, 554, 614, 614, 856, 856, 890, 890, 908, 908, 972, 972]}}, "density_of_states": {"bin_width_cm-1": 50, "percent_of_modes": [0, 5, 8, 11, 13, 9, 5, 7, 7, 5, 3, 7, 3, 0, 0, 0, 0, 7, 6, 4]}, "mean_frequency_cm-1": 408, "mean_frequency_by_element_cm-1": {"Na": 205, "Mg": 373, "Si": 584, "O": 475}, "debye_temperature_of_the_mean_frequency_K": 783, "widest_gap_cm-1": 231, "branch_groups": [{"branches": 32, "range_cm-1": [0, 462], "kinetic_energy_percent": {"O": 41, "Na": 37, "Mg": 14}}, {"branches": 8, "range_cm-1": [468, 619], "kinetic_energy_percent": {"O": 67, "Mg": 17, "Si": 15}}, {"branches": 2, "range_cm-1": [850, 865], "kinetic_energy_percent": {"O": 94}}, {"branches": 4, "range_cm-1": [884, 922], "kinetic_energy_percent": {"O": 59, "Si": 41}}, {"branches": 2, "range_cm-1": [935, 996], "kinetic_energy_percent": {"O": 59, "Si": 41}}], "zero_point_energy_meV_per_atom": 75.9, "vibrational_free_energy_meV_per_atom": {"50 K": 76, "100 K": 75, "200 K": 66, "298 K": 51, "600 K": -29, "1000 K": -190}, "vibrational_entropy_J_per_K_mol_atoms": {"50 K": 0.9, "100 K": 4.1, "200 K": 11.6, "298 K": 18.0, "600 K": 32.3, "1000 K": 44.3}, "isochoric_heat_capacity_J_per_K_mol_atoms": {"50 K": 2.4, "100 K": 7.3, "200 K": 14.2, "298 K": 18.0, "600 K": 22.5, "1000 K": 24.0}, "isochoric_specific_heat_at_298_K_J_per_g_K": 0.886, "mean_on_site_force_constant_N_per_m": {"Na": 65, "Mg": 235, "Si": 730, "O": 282}, "rms_displacement_along_one_axis_at_298_K_Å": {"Na": 0.114, "Mg": 0.083, "Si": 0.073, "O": 0.098}, "rms_displacement_along_one_axis_at_0_K_Å": {"Na": 0.065, "Mg": 0.05, "Si": 0.042, "O": 0.059}, "rms_displacement_by_axis_at_298_K_Å": {"Na": {"a": 0.122, "b": 0.115, "c": 0.111}, "Mg": {"a": 0.085, "b": 0.083, "c": 0.083}, "Si": {"a": 0.074, "b": 0.074, "c": 0.074}, "O": {"a": 0.101, "b": 0.1, "c": 0.096}}}, "structure": {"cell": {"a": 5.246, "b": 5.491, "c": 8.725, "beta": 126.8}, "sites": [["Na", "2a", 0, 0.1702, 0], ["Na", "2a", 0.2516, 0.3161, 0.7553], ["Mg", "2a", 0.735, 0.3147, 0.2494], ["Si", "2a", 0.483, 0.1864, 0.502], ["O", "2a", 0.1458, 0.2122, 0.4729], ["O", "2a", 0.4328, 0.2893, 0.3095], ["O", "2a", 0.5873, 0.1016, 0.0321], ["O", "2a", 0.7544, 0.3436, 0.6928]], "relaxed_in": "r²SCAN", "starting_structure": "a measured one from the Crystallography Open Database"}, "ground_state": {"method": "r²SCAN", "program": "dft", "energy_above_hull_meV_per_atom": 0, "magnetic_order": "none"}, "notes_on_the_results": {"notes": ["The zone's boundary is listed only where a wave doubles the cell. The softest mode there has 48% of its kinetic energy on O and 42% on Na."]}, "run_times": {"this_property": ["r²SCAN single point, 49 runs (16 atoms, 64 k-points): 14 to 19 s each on 4 vCPUs (AMD EPYC), summing to 14 min.", "r²SCAN single point, 264 runs: from 7 s (32 atoms, 32 k-points) to 45 s (64 atoms, 16 k-points) on 16 vCPUs, summing to 66 min.", "r²SCAN DFPT permittivity and Born charges with their ground state (16 atoms, 54 k-points, further k-points of its own for the field's response): 17 s on 16 vCPUs (AMD EPYC).", "phonopy, phonon spectrum and thermal properties from given force constants (16 atoms): 14 s on 4 vCPUs (Intel Xeon).", "phonopy, phonon density of states from given force constants (16 atoms): 6 s on 4 vCPUs (Intel Xeon).", "phonopy, phonon dispersion from given force constants (16 atoms): 3 s on 4 vCPUs (Intel Xeon).", "Together these used 19 vCPU-hours."]}}